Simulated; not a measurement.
{"formula": "BaCrOsO6", "space_group": "P312", "property": "orbital make-up of the electronic states", "method": {"name": "r²SCAN, with Löwdin's projections of the states", "program": "our DFT code", "known_error": "In our tests on 61 crystals, our DFT code and VASP agreed within 0.05 eV on a centre and 1 point on a share nine times in ten, but another choice of orbitals often changes a share by 10 to 60% of itself, and typically moves a centre by 0.1 eV, or by 0.3 for an early metal's d and 0.7 for a metal's p."}, "notes": ["Our DFT code projects the states on free atoms' orbitals, made orthogonal by Löwdin's method, and our own script averages over energy, so counts and shares are approximate.", "A shell's centre is the mean energy of the middle 80% of its filled states, over all its element's atoms, and its marks are the means around their 10% and 90% points. Its count includes its share of the bonds, so a formally empty shell has one too.", "What a shell has below the lowest energy that is counted, as in the 2s bands of N, O and F, is left out, so its count can be short.", "Energies are from the valence-band top, and states are counted down to −12 eV, or −17 for Ba 5p. A shell may have gaps between its marks, so its centre is a mean and needn't be a level. Weight in a distant band can pull a mark far out, and the centre too.", "The shares of the highest filled and the lowest empty state are means over any states that are degenerate with them. Those within 0.3 eV can differ, since a flatter band nearby can outweigh that state.", "The rest of the states lies in shells that aren't named, such as most elements' outer s, or in no orbital, as between the atoms. Most metals' empty p shells aren't projected on, so their neighbours' counts and shares take in part of that weight.", "The empty d shell of Ba is projected on for the shares, and not for the counts.", "The d shell of Ba is wide enough to take in part of the neighbours' states, so its weight in the filled states can be too high.", "These states are calculated without spin–orbit coupling, which would split Ba 5p and Os 5d, and could mix or swap the make-up of the band edges.", "The remaining notes are on the crystal's structure and ground state.", "With spin–orbit coupling a gap in r²SCAN is usually too narrow, so it needn't be nearer the real one than the gap without.", "The magnetic orders were compared without spin–orbit coupling, which is strong on Os, and can change which is lowest.", "r²SCAN can choose the wrong magnetic order, or give one to a crystal that really has none."], "caution": "The crystal's structure or ground state is in some doubt; see the notes after the results.", "values": {"filled_shells": {"Ba 5p": {"electrons_per_atom": 5.9, "centre_eV": -11.81, "lower_mark_eV": -11.9, "upper_mark_eV": -10.8}, "Cr 3d": {"electrons_per_atom": 4.0, "centre_eV": -2.94, "lower_mark_eV": -6.4, "upper_mark_eV": -0.4}, "Os 5d": {"electrons_per_atom": 4.9, "centre_eV": -5.95, "lower_mark_eV": -7.3, "upper_mark_eV": -0.9}, "O 2p": {"electrons_per_atom": 4.9, "centre_eV": -4.05, "lower_mark_eV": -6.9, "upper_mark_eV": -2.1}}, "shares_within_0.3_eV_of_the_valence_band_top_percent": {"O 2p": 42, "Cr 3d": 37, "Os 5d": 17, "Ba 5d": 1, "the rest": 3}, "shares_within_0.3_eV_of_the_conduction_band_bottom_percent": {"O 2p": 46, "Os 5d": 34, "Cr 3d": 13, "Ba 5d": 3, "the rest": 3}, "shares_of_the_highest_filled_state_percent": {"Cr 3d": 55, "O 2p": 39, "Os 5d": 2, "Ba 5d": 1, "the rest": 3}, "shares_of_the_lowest_empty_state_percent": {"O 2p": 48, "Os 5d": 44, "Ba 5d": 3, "Cr 3d": 3, "the rest": 2}}, "structure": {"cell": {"a": 5.161, "c": 5.648}, "sites": [["Ba", "1a", 0, 0, 0], ["Cr", "1d", "1/3", "2/3", 0.5], ["Os", "1f", "2/3", "1/3", 0.5], ["O", "6l", 0.3999, 0.0042, 0.6909]], "relaxed_in": "r²SCAN", "starting_structure": "a calculated one from the Alexandria database"}, "ground_state": {"method": "r²SCAN", "program": "our DFT code", "energy_above_hull_meV_per_atom": 76, "magnetic_order": "antiferromagnetic"}, "notes_on_the_results": {"notes": ["The highest energy at which Ba 5p holds most of the states is −11.65 eV, and the next band begins 4.15 eV above that.", "The remaining notes are on the crystal's structure and ground state.", "Without a U, the gap in r²SCAN of a compound with moments on an open d shell can be several times too narrow."]}, "run_times": {"this_property": ["Our DFT code, r²SCAN single point with density of states, 2 runs (18 atoms, 147 k-points, 845-point k-mesh for the density of states, spin-polarised): 55 to 57 s each on 16 vCPUs (Intel Xeon).", "Of these, the runs added for the analysis of the shells (methods run: r²SCAN) used 15 vCPU-minutes.", "Of these, the runs added for the analysis of the band edges (methods run: r²SCAN) used 15 vCPU-minutes.", "A calculation may also rest on runs that weren't added for it."]}}